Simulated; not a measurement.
{"defect": "a regular O atom, as a place where a carrier may trap itself", "place": "2.1 Å into the amorphous Al₂O₃ from interface 1, amorphous In₃GaZn₂O₈ under amorphous Al₂O₃", "stack": "amorphous Al₂O₃ on amorphous In₃GaZn₂O₈", "series": ["regular sites of one stack as traps, in a stack of amorphous Al₂O₃ on amorphous In₃GaZn₂O₈"], "model": "The clean cell has 270 atoms and is 11.0 × 11.0 Å in the plane. It repeats 15 Å of amorphous In₃GaZn₂O₈ and 12 Å of amorphous Al₂O₃, with no vacuum. The periodic stack has 15 Å of amorphous In₃GaZn₂O₈ and 12 Å of amorphous Al₂O₃, with two abrupt interfaces and no hydrogen. Both glasses were melted and quenched together, with walls to keep their cations from mixing, on the learned potential NEP89, and then annealed on the learned potential PET-MAD, while a restraint kept the layers from polarising along the normal. This one was chosen from 8 that r²SCAN relaxed, by their energies, gaps, built-in fields and odd coordinations. It was quenched as InGaZnO₄, and In then replaced half of the Ga, evenly in depth and on the sites with more neighbours. r²SCAN aged it by keeping whichever of 882 local disturbances lowered it, and relaxed its atoms and its period at a fixed area. The glass rearranged on that replacement, with atoms moving by up to 2.1 Å, so a site may have other neighbours than in the InGaZnO₄ stack. It is one model of many possible local structures.", "method": "Plane-wave PAW DFT in our DFT code, with waves that fade out about a cutoff of 510 eV and end at 561, the one k-point (¼, ¼, ¼) and 0.01 eV of Gaussian smearing. The meta-GGA r²SCAN and the screened hybrid HSE06 each relaxed all the atoms, at a fixed lattice. The learned potential PET-MAD, which knows no charge, relaxed 42 starts near this site and proposed 8 forms. Rough neutral single points, and then the relaxed states' orbitals, suggested which charges could be stable with the Fermi level between about -0.2 and 3.9 eV on HSE06's scale below. No charge past ±4 was tried, nor past ±2 in a cell that differs from the clean one only by an O atom or an added H. r²SCAN relaxed the likeliest forms, and some that were built by rule, with the charge +2, +1 or 0. In each charge that it held, it also relaxed any new form among the lowest two that another learned potential found from those forms and 32 or more distortions. That search had two rounds, whose starts and forms are counted together, repeats included. The second had more and other distortions, and handed up to twice as many forms to r²SCAN. HSE06 relaxed the lowest of them and further starts, with the charge +1 or 0. Each charge's lowest state was then solved again, in every functional, with a free spin and a search for lower electronic states. A charge counts only if it stays at the defect. Its periodic images are removed by this study's own solution of Komsa and Pasquarello's model, with a Gaussian charge and a fitted dipole between layers of calculated permittivity, lined up at the far atoms. As a check, HSE06 relaxed each state again in a cell of twice the area, without that search. A layer's band edges are calculated apart, in the same functional on a k-mesh, and lined up by the potential at its inner atoms. They are the bulk material's, and lack a thin layer's confinement, though a monolayer's are those of the lone sheet. A crystal's have r²SCAN's shift from spin–orbit coupling, which nothing else has, and a glass's lie in the tails of its bands. No energy has vibrations or temperature.", "known_errors": "Against 10 measured levels of dangling bonds at Si and SiC under SiO₂, HSE06 was 0.58 eV off on average (28% of the gap). That failed our check, as it did no better between like cases than predicting no change. On Si its +1/0 levels were on average 0.31 eV too low (28%), and its 0/−1 levels 0.13 eV too high (12%). On SiC those of a C adatom over a second-layer C, which may not be the measured centre, were 2.01 eV too high (62%). Against 46 measured levels of main-group defects in bulk crystals, placed in the middle of such stacks' channels, HSE06 gave a value for 43, and was 0.13 eV off on average (7% of the gap). That missed our marks, but beat predicting no change between like cases. Against 24 measured levels of transition metals placed likewise, HSE06 was 0.18 eV off on average (13% of the gap). That passed our check. Against 9 measured levels in insulators, which are less surely assigned, HSE06 gave a value for 7, and was 0.54 eV off on average (8% of the insulator's calculated gap), mostly too low. That missed our marks, but beat predicting no change between like cases. Against 36 measured valence offsets at insulators, HSE06 was 0.73 eV off on average (36% of their size), mostly too low. That missed our marks, but beat predicting no change between like cases. HSE06's isotropic hyperfine couplings were a median of 22% from 9 measured ones. That missed our marks, but beat predicting no change between like cases. A 4×4 k-mesh moved r²SCAN's formation energies of seven defects by up to 0.03 eV (about 1%) in a stack on Si that is 12 Å wide, and a Si vacancy's by 0.18 eV (about 5%) in one of 11 Å. The search for forms had one round unless the method says two, and it can miss a lower one, above all in a glass. After one round, a harder search put some charge over 0.1 eV lower in r²SCAN in 18 of 70 random defects, by 0.55 eV on average (19% of those formation energies) and up to 1.3. After two, a third round did so in 8 of 50 others, by 0.47 eV on average (23% of those formation energies) and up to 1.0. A state with fewer than two unpaired electrons had our DFT code's light search for lower electronic states, and its standard one lowered none of 180 such states. In 139 defects, VASP's r²SCAN levels on the same structures differed by 0.02 eV on average (0.8% of the first layer's HSE06 gap).", "notes": ["The clean stack has this site as it stands, so the formation energies are only those of charging or reshaping it.", "None of the other charges that were tried gave HSE06 a deep level in that range. This cell can't show a shallow level.", "The defect may have further levels in its own layer's wider gap, since a charge whose orbital lies in the bands of amorphous In₃GaZn₂O₈ can't be kept on it here.", "In HSE06 the valence band of amorphous Al₂O₃ reaches into the gap of amorphous In₃GaZn₂O₈, to 0.07 eV, so a level or a Fermi level under that lies in that band."], "conventions": "Edges, levels and orbitals count from each functional's own valence edge of amorphous In₃GaZn₂O₈, where that layer comes nearest to the defect. A formation energy has the Fermi level there. Atoms keep their numbers in the clean stack. The near atoms' places count from the defect's centre, with z across the layers. Each is at its periodic image nearest that, so a bond may cross the cell's edge. An IAO charge is an atom's charge in our DFT code's intrinsic atomic orbitals.", "the_site_in_the_clean_stack_in_HSE06": {"atoms": [{"atom": "O229", "bonds_angstrom": ["Al 1.782", "Al 1.934", "In 2.161"], "bond_angles_degrees": [96.2, 117.6, 128.1], "iao_charge": -0.86}]}, "band_edges_eV": {"HSE06": {"amorphous In₃GaZn₂O₈": {"valence": 0.0, "conduction": 2.26}, "amorphous Al₂O₃": {"valence": 0.07, "conduction": 5.51}}, "HISS": {"amorphous In₃GaZn₂O₈": {"valence": 0.0, "conduction": 3.19}, "amorphous Al₂O₃": {"valence": -0.02, "conduction": 6.49}}, "TASK": {"amorphous In₃GaZn₂O₈": {"valence": 0.0, "conduction": 2.07}, "amorphous Al₂O₃": {"valence": -0.05, "conduction": 6.07}}, "r²SCAN": {"amorphous In₃GaZn₂O₈": {"valence": 0.0, "conduction": 1.18}, "amorphous Al₂O₃": {"valence": 0.05, "conduction": 4.43}}}, "lowest held charges as the Fermi level rises through the gap of amorphous In₃GaZn₂O₈": {"HSE06": ["0"], "HISS": ["0"], "TASK": ["0"], "r²SCAN": ["0"]}, "charge_states": [{"charge": "0", "formation_energy_eV": {"HSE06": 0.0, "HISS": 0.0, "r²SCAN": 0.0}, "in_HSE06": {"net_spin_moment_mu_B": 0, "atoms": [{"atom": "O229", "bonds_angstrom": {"Al171": 1.782, "Al172": 1.934, "In25": 2.161}, "bond_angles_degrees": [96.2, 117.5, 128.1], "iao_charge": -0.86, "iao_charge_in_the_clean_stack": -0.86}], "largest_move_of_a_host_atom_angstrom": {"within 5 Å": 0.01, "beyond": 0.0}, "included_correction_for_periodic_images_eV": 0.0, "near_atoms_angstrom": {"O229": [0.0, 0.0, 0.0], "Al171": [-0.61, 1.52, 0.7], "Al172": [1.84, 0.58, -0.18], "In25": [-1.24, -0.99, -1.47], "O82": [1.26, 2.25, 0.36], "O204": [1.56, 0.82, -1.94], "O205": [-2.34, 0.83, 1.14], "O61": [2.66, -0.92, 0.2], "O228": [-0.19, 1.44, 2.5], "Al188": [0.5, -0.2, 2.85], "O221": [2.04, 0.52, 2.12], "O122": [-2.55, -1.66, 0.11], "O134": [-0.94, 2.41, -1.63], "Al183": [-2.47, -0.82, 1.66], "O220": [-1.06, -1.16, 2.68], "Al149": [0.56, 2.15, -2.52], "O117": [-0.36, -0.66, -3.38]}}, "change of HSE06's formation energy in a cell of twice the area, eV": 0.0}], "charges_tried_and_not_held": {"HSE06": {"+1": "the charge or a change of bonds went elsewhere in the stack"}, "r²SCAN": {"+2": "a hole lay in the stack's own filled states, wholly or in part", "+1": "the charge or a change of bonds went elsewhere in the stack"}}, "run_times": ["r²SCAN relaxation in our DFT code (270 atoms): 64 s on 16 vCPUs (AMD EPYC).", "search of the defect's forms with the learned potential PET-MAD, 2 runs (270 atoms): 152 to 349 s each on 16 vCPUs (AMD EPYC, Intel Xeon).", "r²SCAN single point with a search for lower states in our DFT code (270 atoms): 129 s on 16 vCPUs (AMD EPYC).", "r²SCAN rough single points on the proposed forms in our DFT code, 2 runs (270 atoms): 180 to 220 s each on 16 vCPUs (AMD EPYC 9755).", "r²SCAN relaxation in our DFT code, 6 runs (270 atoms): 14 to 43 s each on one H100.", "relaxations with a learned potential, and not DFT, 2 runs (270 atoms): 9 to 18 s each on one shared H100.", "r²SCAN single point with a search for lower states in our DFT code (270 atoms): 13 s on one H100.", "HSE06 relaxation in our DFT code, 2 runs (270 to 540 atoms): 25 to 32 s each on one H200.", "HSE06 single point with a search for lower states in our DFT code (270 atoms): 598 s on 32 vCPUs (AMD EPYC).", "HSE06 relaxation in our DFT code, 3 runs (270 to 540 atoms): 19 to 66 s each on one H100.", "HSE06 single point with a search for lower states in our DFT code (270 atoms): 37 s on one H100.", "HISS single point with a search for lower states in our DFT code (270 atoms): 51 s on one H100.", "HISS single point with a search for lower states in our DFT code (270 atoms): 909 s on 32 vCPUs (Intel Xeon).", "TASK single point with a search for lower states in our DFT code (270 atoms): 14 s on one H100.", "TASK single point with a search for lower states in our DFT code (270 atoms): 136 s on 16 vCPUs (AMD EPYC)."]}